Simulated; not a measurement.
{"formula": "SrCoZr2N4", "space_group": "Cmcm", "property": "refractive index and optical absorption", "method": {"name": "r²SCAN by independent particles, moved to HSE06's gap, without excitons, local fields, phonons or spin–orbit coupling", "program": "dft", "known_error": "We have no test on magnets, and in our tests on 54 other crystals with direct gaps over 1.2 eV, it missed the refractive index measured below the gap by 3% on average."}, "notes": ["HSE06 can open a false gap in a magnetic chalcogenide, pnictide or intermetallic compound of V, Cr, Fe, Co or Ni that is really a metal, or make a real gap far too wide: in one of our tests three times the measured one.", "The onsets share the error of HSE06's gap. In our tests on 44 magnetic insulators of 3d metals, HSE06 missed the measured gap, mostly an edge of absorption, by 0.7 eV on average, and was usually too wide.", "The remaining notes are on the crystal's structure and ground state.", "r²SCAN can choose the wrong magnetic order, or give one to a crystal that really has none."], "caution": "Some of these results are doubtful; see the notes after them.", "structure": {"cell": {"a": 3.299, "b": 11.179, "c": 11.262}, "sites": [["Sr", "4c", 0, 0.1014, 0.25], ["Co", "4c", 0, 0.8356, 0.25], ["Zr", "8f", 0, 0.3657, 0.0507], ["N", "4a", 0, 0, 0], ["N", "4c", 0, 0.4257, 0.25], ["N", "8f", 0, 0.2594, 0.607]], "relaxed_in": "r²SCAN", "starting_structure": "a calculated one from the Alexandria database"}, "values": {"refractive_index_at_long_wavelengths": 3.5, "electronic_permittivity": 12.3, "refractive_index_at_589_nm": 2.88, "refractive_index_at_589_nm_by_polarisation": {"along a": 3.38, "along b": 3.0, "along c": 2.4}, "birefringence_at_long_wavelengths": 0.569, "birefringence_at_589_nm": 1.047, "abbe_number": null, "onset_of_direct_absorption_at_1_per_μm_eV": 1.33, "onset_above_band_gap_eV": 0.36, "onset_of_direct_absorption_at_10_per_μm_eV": 1.48, "direct_absorption_at_589_nm_per_μm": 23, "efficiency_of_an_ideal_solar_cell_0.5_μm_thick_by_direct_absorption_percent": 22.1}, "ground_state": {"method": "r²SCAN", "program": "dft", "energy_above_hull_meV_per_atom": 0, "magnetic_order": "antiferromagnetic"}, "notes_on_the_results": {"notes": ["Every transition is moved up by 0.73 eV, which makes the least direct gap 1.23 eV, as in HSE06. The band gap in HSE06 is 0.97 eV, and without phonons nothing is absorbed between the two.", "The transition across r²SCAN's least direct gap is forbidden or nearly so: its Kane energy 2|p|²/m is under 0.01 eV. The first transition at that point whose mean Kane energy is 1 eV or more lies 1.56 eV higher.", "Some polarisation reaches 1 per μm at 1.31 eV, and at 1.39 eV all of them do, a spread of 0.08 eV. By axis, it is first reached at 1.38 eV along a, 1.31 eV along b and 1.39 eV along c.", "Up to 8 eV, the mean ε₂, smoothed by 0.1 eV, has peaks of 17 at 1.6 eV and 8.3 at 3.2 eV.", "Light of 589 nm lies above the direct gap, so the index there is the real part of a complex one, which we haven't tested and which can change fast with the wavelength. The mean index rises by 0.0375 from 656 to 486 nm, for an Abbe number of 50.7, which doesn't count, since the crystal absorbs at or near those wavelengths.", "Sunlight (AM1.5G) offers 49.9 mA/cm² above the band gap of 0.97 eV, of which a film 500 nm thick on a mirror, with no reflection at its front, absorbs 35.7 by direct transitions. With only the radiative loss of a perfect absorber with that gap, a film's efficiency would be 22.1%. That is as uncertain as the absorption near the edge.", "The shift exceeds the gap that it corrects, so the strength of the absorption near the edge is uncertain. Where that absorption is strong, the index is uncertain too, even at long wavelengths. In a magnet one shift for all transitions is crude, and those within an ion's own shell, which colour many such crystals, are missing. Its magnetic order, with its orbitals, has less symmetry than the given structure, and so adds to any difference between polarisations. Domains, or warmth, would average that part out.", "The order of its spins splits polarisations that the given structure makes alike, so the spread of the onsets is unsure, and the birefringence may owe something to that order.", "The remaining notes are on the crystal's structure and ground state.", "In its magnetic order, a distortion strains the crystal by up to 0.3% and shifts atoms by up to 0.03 Å, which is averaged out in the structure that is given.", "Without a U, the gap in r²SCAN of a compound with moments on an open d shell can be several times too narrow."]}, "run_times": {"this_property": ["HSE06 single point with band energies, 2 runs (32 atoms, 18 k-points, bands at 11 k-points, spin-polarised): 1.8 min each on 16 vCPUs (AMD EPYC).", "PBEsol+U single point, 2 runs (32 atoms, 8 k-points, spin-polarised): 15 to 17 s each on 4 vCPUs (AMD EPYC).", "PBEsol+U search for the lowest filling of the orbitals (32 atoms, 8 k-points, spin-polarised, light settings): 58 s on 4 vCPUs (AMD EPYC).", "r²SCAN single point with independent-particle optics (32 atoms, 100 k-points, 50-point k-mesh for the optics, 313 bands, k·p interpolation between the k-points, spin-polarised): 3.4 min on 16 vCPUs (AMD EPYC).", "r²SCAN single point with independent-particle optics (32 atoms, 100 k-points, 1 k-point for the optics, 117 empty bands, spin-polarised): 65 s on 16 vCPUs (AMD EPYC).", "Together these used 2.2 vCPU-hours."]}}